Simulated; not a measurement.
{"formula": "Sr2PtSb2", "space_group": "C2/m", "property": "optical response and colour of a metal", "method": {"name": "r²SCAN+rVV10", "program": "dft", "known_error": "In our tests on 21 metals, its reflectance near 633 nm missed the measured one by 4 percentage points in the median, but by 19 to 28 in copper, TiN and AuAl₂, and in an earlier test by 38 in VN."}, "notes": ["The spectrum is that of independent particles, without local fields or spin–orbit coupling. The free electrons' damping isn't calculated, but taken as 0.1 eV. The transitions between bands are smeared by 0.1 eV, and their lifetimes, which would smooth peaks and dips, are left out.", "A reflectance is a flat surface's at normal incidence, and the colour is that of its mirror reflection in daylight. They and ε are means over polarisations. The film is free-standing and has that mean ε, and the sunlight is AM1.5G. The sphere is far smaller than the wavelength, and a value for a range is a mean over photon energy. The dip is the lowest clear local minimum from 390 to 750 nm, and its place is only rough.", "The lowest plasmon is taken as the first energy at which ε₁ rises through zero with an ε₂ under 2, or under 5 if that zero is sharp. The strongest peak of energy loss can lie far higher. Over 8 eV ε₁ often grazes zero, so the plasmon can be many eV wide, and another zero could have counted. Its energy hasn't been tested against measurement."], "structure": {"cell": {"a": 11.801, "b": 4.621, "c": 11.906, "beta": 115.56}, "sites": [["Sr", "4i", 0.0887, 0, 0.3963], ["Sr", "4i", 0.3012, 0, 0.8581], ["Pt", "4i", 0.4352, 0, 0.1893], ["Sb", "4i", 0.045, 0, 0.9062], ["Sb", "4i", 0.3666, 0, 0.3751]], "relaxed_in": "r²SCAN+rVV10", "starting_structure": "a calculated one from the Alexandria database"}, "values": {"unscreened_plasma_energy_of_free_electrons_eV": 2.37, "least_unscreened_plasma_energy_over_polarisations_eV": 1.59, "polarisation_of_plasmon_and_onset": "in the direction in which the crystal conducts best", "lowest_plasmon_eV": 12.43, "interband_onset_eV": null, "reflectance_percent": {"450 nm": 35, "550 nm": 42, "633 nm": 36, "650 nm": 37}, "permittivity_at_633_nm": {"ε1": 6.4, "ε2": 9.9}, "dip_in_reflectance": {"wavelength_nm": 630, "reflectance_percent": 36}, "interband_ε2": {"0.5 eV": 15, "0.75 eV": 12, "1 eV": 11, "1.25 eV": 13, "1.5 eV": 14, "2 eV": 9.8, "3 eV": 9.9, "5 eV": 6.6}, "colour_CIELAB": {"L*": 70, "a*": -6, "b*": 4, "C*": 8}, "sunlight_absorbed_by_an_opaque_piece_percent": 59, "daylight_through_a_10_nm_film_percent": 35, "width_of_hyperbolic_range_eV": 0.32, "absorption_of_a_small_sphere_in_water_um2_per_um3": {"400 to 700 nm": 17, "700 to 1350 nm": 6.8}, "mean_interband_ε2_from_800_to_2500_nm": 13}, "ground_state": {"method": "r²SCAN+rVV10", "program": "dft", "energy_above_hull_meV_per_atom": 57, "magnetic_order": "none"}, "notes_on_the_results": {"notes": ["The free electrons' plasma energy is 2.37 eV (3.1 along b, 2.1 at 44° from c and 1.6 at 18° from a). The plasmon is given for light polarised in the direction in which the crystal conducts best. That polarisation's ε₁ first rises through zero at 0.92 eV, but with an ε₂ of 5.3 that is too damped to count as a plasmon. The lowest zero that is sharp, or has little loss, is the plasmon at 12.43 eV.", "Up to 8 eV, the mean ε₂ of the transitions between bands has local peaks of 14 at 1.4 eV and 14 at 2.3 eV. For light polarised in the direction in which the crystal conducts best, the ε₂ of the transitions between bands is already over 1 at 0.3 eV, the lowest energy that is looked at, so no onset is given. A clear window, in which it stays under 1 just above the plasmon, is looked for only where the plasmon lies under 5 eV.", "At 633 nm, by axis, ε is 3.2 + 9.4i at 52° from a, 6.5 + 13i at 26° from c and 9.5 + 6.9i along b. Depending on the polarisation, the reflectance runs from 32 to 43%, a contrast of 11 points.", "The absorption of a small sphere of it in water has no strong, clear peak between 0.5 and 5 eV, but rises to 59 μm² per μm³ by 5 eV. The sphere's plasmon needs ε₁ near −3.5 and a small ε₂.", "From 0.46 eV to 0.78 eV the crystal is hyperbolic: ε₁ is negative for one polarisation and positive for another, and in both larger in size than ε₂. The loss matters least at 0.63 eV, where ε is −18 + 11i along b and 16 + 11i at 12° from a. Its lower end is set by the positive ε₁, and just beyond it ε is 11 + 11i at 3° from a. Its upper end is set by the negative ε₁, and just beyond it ε is −5.9 + 6.3i along b."]}, "run_times": {"this_property": ["r²SCAN+rVV10 single point with independent-particle optics (10 atoms, 240 k-points, 179 bands, k·p interpolation between the k-points): 62 s on 16 vCPUs (AMD EPYC)."]}}